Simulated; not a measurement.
{"material": "amorphous Ta₆₈Si₃₂ oxide", "family": "amorphous high-κ oxides", "design": {"base": "Ta", "second": "Si", "second_percent": 32, "third": null, "third_percent": 0, "fourth": null, "fourth_percent": 0, "nitrogen": 0}, "nominal_atomic_percent": {"O": 70.06, "Si": 9.58, "Ta": 20.36}, "method": "The learned potential PET-MAD-S 1.6 cooled 6 melts of about 98 atoms (starting temperature 4200 to 4500 K) at 92 to 99 K/ps, with its pressure corrected to DFT's, to 45% of their starting temperature, and then to 300 K in a few ps. r²SCAN+rVV10 then relaxed each glass's atoms and volume at 0 K. Springs kept the hot anions from pairing. So fast a quench leaves more disorder than a real glass has, and the composition may really crystallise or unmix. VASP then calculated the cells in r²SCAN+rVV10 at one k-point, without spin. A cell counts as relaxed if no force is over 0.15 eV/Å. A learned potential proposes how the ions follow a strain or a field, and directions in which it slides are pinned. That can leave one cell's modulus a fifth too high. The moduli are Voigt's averages, an upper bound. Neighbours are counted within 1.32 times the cation's usual distance to its three nearest anions, and their means are over the cations. The mean bond length averages each kind of bond's median. The formation energy is from the elements' crystals and molecules, whose runs had their own cutoff and k-meshes, with no correction. The electrons' responses are plain r²SCAN's. The spectrum is of independent electrons on a finer mesh, with the empty bands raised by HSE06's shift. Tauc's line is fitted where α is 30,000 to 200,000 per cm, and no gap is given where it ends well below the cells' lowest transitions. The index is at 633 nm, from ε∞ in a finite field, with that spectrum's dispersion.", "check_against_measurements": {"summary": "Against measurements on dense films and bulk glasses of oxides and oxynitrides, this method's mean error, and its root-mean-square error in a change, were: density 1% low and 5% (45 cases); Young's modulus 18% low and 21% (29 cases); index 1% high and 3% (34 cases); dielectric constant κ 3% low and 37% (76 cases); Tauc gap 13% low and 23% (31 cases, and 1 with no value). Over amorphous materials of all sorts, they were 1% high and 2% for 50 bond lengths, and 1% high and 13% for 53 coordination numbers. No formation energy or thermal conductivity was compared.", "properties": {"density": {"bar": "met", "least_change_taken_as_resolved": "12%"}, "Young's modulus": {"bar": "missed, with an error in a change of 21% (23% among films), against a bar of 11% and 64% for predicting no change", "least_change_taken_as_resolved": "26%"}, "refractive index": {"bar": "missed, with an error in a change of 4.1% among films, against a bar of 3.5% and 19% for predicting no change", "least_change_taken_as_resolved": "7%"}, "dielectric constant κ": {"bar": "missed, with an error in a change of 37% (45% among films), against a bar of 15% and 90% for predicting no change", "least_change_taken_as_resolved": "57%"}, "Tauc gap": {"bar": "missed, with an error in a change of 23%, against a bar of 9% and 39% for predicting no change", "least_change_taken_as_resolved": "26%"}, "mean bond length": {"bar": "missed, with an error in a change of 2.7% among films, against a bar of 2% and 22% for predicting no change", "least_change_taken_as_resolved": "4%"}, "mean coordination number": {"bar": "missed, with an error in a change of 13% (15% among films), against a bar of 10% and 69% for predicting no change", "least_change_taken_as_resolved": "17%"}}}, "density_g_per_cm3": {"mean": 5.801, "standard_error": 0.111, "cells": 6}, "youngs_modulus_gpa": {"mean": 81.403, "standard_error": 4.075, "cells": 6}, "refractive_index": {"mean": 1.878, "standard_error": 0.019, "cells": 4}, "static_dielectric_constant": {"mean": 12.018, "standard_error": 0.694, "cells": 4}, "tauc_gap_ev": {"mean": 4.925, "standard_error": 0.02, "cells": 4}, "mean_coordination": {"mean": 5.056, "standard_error": 0.038, "cells": 6}, "mean_bond_length_angstrom": {"mean": 1.859, "standard_error": 0.002, "cells": 6}, "formation_energy_ev_per_atom": {"mean": -2.991, "standard_error": 0.006, "cells": 6}, "reuss_lower_bound_on_youngs_modulus_gpa": 66.874, "neighbours": {"O": {"Si": {"number": 0.553, "median_distance_angstrom": 1.621}, "Ta": {"number": 1.609, "median_distance_angstrom": 1.941}}, "Si": {"O": {"number": 4.018, "median_distance_angstrom": 1.621}}, "Ta": {"O": {"number": 5.55, "median_distance_angstrom": 1.941}}}, "spectrum": {"note": "Near and below the gap it includes the defect states that so fast a quench leaves.", "photon_energy_ev": [3.9, 4.4, 4.9, 5.4, 5.9, 6.4, 6.9, 7.4, 7.9], "epsilon_2": [0.0, 0.0, 0.031, 0.584, 2.161, 3.6, 4.16, 3.836, 3.437]}, "notes_on_the_results": {"remarks": ["HSE06's highest filled and lowest empty levels at Γ, which may be a defect's, lie 4.84, 4.80, 4.91, 4.73 eV apart in the cells. It puts the six levels on each side of the gap 1.09 eV further apart, on average, than r²SCAN does.", "Tauc's line is fitted to the cells' mean r²SCAN spectrum of independent electrons, raised by that much, where α is 30,000 to 200,000 cm⁻¹. α first reaches 10,000 cm⁻¹ at 5.05 eV and 100,000 cm⁻¹ at 5.50 eV.", "The cells' own indices are 1.834, 1.879, 1.925, 1.874, and those cells' mean density is 5.680 g/cm³."]}, "run_times": ["melt and quench on the learned potential PET-MAD-S 1.6 (with VASP's single points, to correct its pressure), 6 runs (97 to 100 atoms): 3,244 to 8,329 s each on 4 vCPUs (AMD EPYC, Intel Xeon).", "r²SCAN+rVV10 relaxation in VASP, 6 runs (97 to 100 atoms): 412 to 1,150 s each on 16 vCPUs (AMD EPYC, Intel Xeon).", "r²SCAN response to a field in VASP, 4 runs (97 to 100 atoms): 1,161 to 3,184 s each on 16 vCPUs (AMD EPYC, Intel Xeon).", "r²SCAN+rVV10 force constants in VASP, 4 runs (97 to 100 atoms): 701 to 1,017 s each on 16 vCPUs (AMD EPYC).", "r²SCAN+rVV10 elastic constants in VASP, 6 runs (97 to 100 atoms): 760 to 1,826 s each on 16 vCPUs (AMD EPYC, Intel Xeon).", "HSE06 levels in VASP, 4 runs (97 to 100 atoms): 197 to 469 s each on 16 vCPUs (AMD EPYC, Intel Xeon).", "r²SCAN optical spectrum in VASP, 4 runs (97 to 100 atoms): 427 to 904 s each on 16 vCPUs (AMD EPYC, Intel Xeon).", "r²SCAN response to a field in VASP (again, by damped steps, as the Born charges had missed their sum rule) (97 atoms): 2,584 s on 16 vCPUs (AMD EPYC)."]}